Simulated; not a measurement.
{"formula": "Zn2NpI8", "space_group": "C2/m", "property": "magnetic ground state among collinear orders", "method": {"name": "r²SCAN+rVV10", "program": "dft", "known_error": "On compounds of Ce, Yb and the actinides in our tests, it told rightly whether a magnet has a net moment or is an antiferromagnet in 29 of 41, and gave moments to 30 of 43 that have no magnetic order."}, "notes": ["The moments are spins alone, and a site's is that within a sphere whose radius is about 0.4 of its atom's shortest bond.", "A label such as I1 counts that element's sites, in the structure's order.", "The values with spin–orbit coupling rest on a further run, with no atom moved and the spins started along c. All the others leave it out. A small change in an actinide's spin doesn't show that the coupling matters little.", "A partly filled 5f shell has several states in r²SCAN, and a calculation can end in one that is up to 0.1 eV per atom above the lowest, with another gap and another ranking of the magnetic orders.", "The moments on neptunium are the spins alone, without the orbital moment, which opposes the spin and is usually as large or larger. The real moments on neptunium, and their order, may be quite different, or they may vanish.", "r²SCAN puts the filled 5f levels of neptunium too high and the empty ones too low, so the real gap may be much wider than r²SCAN's, as it was by 1.5 to 2 eV in our tests of three dioxides."], "caution": "Some of these results are doubtful; see the notes after them.", "values": {"magnetic_order": "antiferromagnetic", "kind_of_order_is_decided_in_this_method": false, "net_moment_μB_per_formula_unit": 0.0, "site_moments_μB": {"Np": [3.21, -3.21], "I1": [0.03, -0.03], "I3": [0.04, -0.04]}, "with_spin_orbit": {"sizes_of_spin_moments_μB": {"Np": 3.05}}, "without_it_on_the_same_k_points": {"sizes_of_spin_moments_μB": {"Np": 3.21}}, "list_of_orders_from_another_structure_or_filling": [{"order": "the ground state's order (spins opposed in all of the Np–Np pairs at 6.96 Å and half at 8.52 Å)", "energy_meV_per_magnetic_atom": -217}, {"order": "spins opposed in none of the Np–Np pairs at 6.96 Å and all at 8.52 Å", "energy_meV_per_magnetic_atom": -164}, {"order": "spins opposed in none of the Np–Np pairs at 6.96 Å and half at 8.52 Å", "energy_meV_per_magnetic_atom": -0.1}, {"order": "parallel spins", "energy_meV_per_magnetic_atom": 0}]}, "structure": {"cell": {"a": 14.69, "b": 8.608, "c": 6.902, "beta": 91.46}, "sites": [["Zn", "4i", 0.179, 0, 0.6235], ["Np", "2a", 0, 0, 0], ["I", "4i", 0.1749, 0, 0.2385], ["I", "4i", 0.3422, 0, 0.7341], ["I", "8j", 0.0824, 0.2422, 0.7451]], "relaxed_in": "r²SCAN+rVV10", "starting_structure": "a calculated one from the Alexandria database"}, "ground_state": {"method": "r²SCAN+rVV10", "program": "dft", "energy_above_hull_meV_per_atom": 54}, "notes_on_the_results": {"notes": ["By their coarse meshes of k-points, the list's energies can be several meV off.", "The runs in the list of orders had another structure, spin state or filling of the orbitals than the ground state, so their energies don't measure the coupling of its spins.", "The crystal's relaxation moved far from the starting structure.", "Spins are opposed in all of the Np–Np pairs at 6.90 Å and in half at 8.51 Å. The spins form alternating (1 1 −1) layers, 5.1 Å apart. With its spins parallel, the net moment is 3.00 μB per formula unit, which counts the spin outside the spheres too.", "This is the lowest state found from ten collinear starts. The list's distances and energies, per Np, are from rougher runs with fewer k-points, on the structure relaxed from parallel spins. With the two compared states relaxed and with the full k-points, this state lies 233 meV per Np below parallel spins. The list leaves out further states, from +0.4 up.", "The ground state's band edges weren't searched for again with spin–orbit coupling, so its gap with that may be too wide.", "Its orders lie further apart than couplings of spins could put them, mostly by their fillings of the 5f orbitals, so the order is in doubt."]}}